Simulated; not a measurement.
{"material": "Au on α-Ga₂O₃(0001)", "family": "contacts to zinc oxide and gallium oxide", "design": {"semiconductor": "alpha-Ga2O3", "face": "(0001)", "contact": "Au"}, "name": "Au on α-Ga₂O₃(0001)", "semiconductor": "alpha-Ga2O3", "semiconductor_face": "(0001)", "contact": "Au", "contact_structure": "fcc", "contact_space_group": "Fm-3m", "spin": "none, so any magnetic order is left out", "terminating_element": null, "segregated_element": null, "method": "Periodic cells of alternating semiconductor and contact, each with two interfaces and its own orientation of the contact, which takes the strain. The learned potential PET-MAD chose each cell's endings and arrangement. Our DFT code then relaxed all but the semiconductor's middle in r²SCAN (PAW, 480 eV). A barrier joins r²SCAN's Fermi level to the bulk's HSE06 band edges through the electrostatic potential in that middle, with spin–orbit coupling in the valence edge. It and the interface energy are means of the cell's two interfaces. The interface energy is against the bulk semiconductor and the strained contact, whose strain energy is the learned potential's, at the chemical potentials given, which are in the middle of any range that is left free, and against the pure element for any added atoms. That with no reservoir has each cell at the potentials that favour it least, of those that the two crystals allow. A relaxation has settled once its forces are under 0.12 eV/Å and the next step promises under 0.03 eV, or once they are under 0.35 eV/Å and two steps have gained under 0.03 eV.", "check_against_measurements": {"summary": "This method failed its comparison with measurements on such contacts. Against published electron barriers of 28 contacts on ZnO and β-Ga₂O₃, it was 0.57 eV off (root mean square), and 0.28 eV too low on average. The difference between two contacts was 0.75 eV off, which is worse than the 0.25 eV of predicting none, as it makes barriers vary with the metal far more than measured ones do. Compounds and interface energies are unchecked. That comparison came before the search was made to favour stoichiometric faces, and a rerun of most of its cases was still worse than predicting none. The calculated gaps of ZnO and β-Ga₂O₃ are only 2.50 and 4.19 eV, against a measured 3.35 (as quoted in Allen's thesis, University of Canterbury, 2008) and 4.88 (as quoted by Mock et al., Physical Review B 96, 245205, 2017), so hole barriers are probably too low. So these values are this method's, and aren't known to be a real contact's.", "properties": {}}, "notes": ["with one cell, the barrier is that of the arrangement found, and another search could give a different one", "every interface is clean and at 0 K; the search lets the outer 3 to 4 Å of each crystal mix, which for a reactive metal can take up most or all of the contact, as that may be only 11 Å thick", "the search is short and can miss the lowest arrangement, and the barriers have no image lowering or band bending", "the k-mesh is shifted to leave out the zone's centre, so states at a band's very edge aren't sampled; a negative barrier means that the Fermi level lies in the band, and its size is rough", "VASP supplied the band edges' small steps from the k-mesh to the true extrema, and the spin–orbit shift", "in choosing the cells, any more or less O than a stoichiometric face has was priced at whichever end of the semiconductor's range of chemical potentials favours it least"], "electron_barrier_eV": 2.82, "hole_barrier_eV": 1.81, "hse06_band_gap_eV": 4.62, "interface_energy_J_per_m2": 1.55, "interface_energy_with_no_reservoir_J_per_m2": 1.55, "values_are": "means over the cells", "cells_without_a_result": 0, "barrier_standard_error_eV": 0.27, "barrier_standard_error_is": "from the 0.27 eV by which such a contact's cells usually scatter", "chemical_potentials_against_the_elements_eV": {"Ga": -2.59, "O": -1.72, "Au": 0.0}, "cells": [{"contact_face": "(111)", "contact_strains_percent": [-1.3, -1.3], "area_angstrom2": 43.0, "formula": "Au36Ga36O54", "electron_barrier_eV": 2.82, "hole_barrier_eV": 1.81, "interface_energy_J_per_m2": 1.55, "k_mesh": [6, 4, 1], "largest_force_eV_per_angstrom": 0.119, "relaxation_settled": true, "thickest_mixed_layer_angstrom": 0.0, "contact_atoms": 36, "contact_atoms_over_3.6_angstrom_from_the_semiconductors": 24, "structure_from_the_learned_potential": {"lattice_angstrom": [[4.984, 0.0, 0.0], [0.0, 8.633, 0.0], [1.703, 2.79, 36.089]], "species": ["Au", "Au", "Au", "Au", "Au", "Au", "Au", "Au", "Au", "Au", "Au", "Au", "Ga", "Ga", "O", "O", "O", "O", "O", "O", "Ga", "Ga", "Ga", "Ga", "O", "O", "O", "O", "O", "O", "Ga", "Ga", "Ga", "Ga", "O", "O", "O", "O", "O", "O", "Ga", "Ga", "Ga", "Ga", "O", "O", "O", "O", "O", "O", "Ga", "Ga", "Ga", "Ga", "O", "O", "O", "O", "O", "O", "Ga", "Ga", "Ga", "Ga", "O", "O", "O", "O", "O", "O", "Ga", "Ga", "Ga", "Ga", "O", "O", "O", "O", "O", "O", "Ga", "Ga", "Ga", "Ga", "O", "O", "O", "O", "O", "O", "Ga", "Ga", "Ga", "Ga", "O", "O", "O", "O", "O", "O", "Ga", "Ga", "Au", "Au", "Au", "Au", "Au", "Au", "Au", "Au", "Au", "Au", "Au", "Au", "Au", "Au", "Au", "Au", "Au", "Au", "Au", "Au", "Au", "Au", "Au", "Au"], "cartesian_positions_angstrom": [[1.712, 5.699, -14.363], [4.204, 1.382, -14.362], [4.21, 7.135, -14.362], [1.718, 2.819, -14.362], [1.716, -0.051, -14.364], [4.209, 4.266, -14.364], [2.545, 7.142, -11.918], [0.053, 2.825, -11.918], [2.547, 4.263, -11.884], [0.055, -0.054, -11.884], [0.053, 5.701, -11.834], [2.546, 1.384, -11.834], [2.493, 7.194, -9.341], [4.985, 2.878, -9.341], [4.261, 7.135, -8.978], [1.557, 5.692, -8.98], [4.049, 1.375, -8.98], [1.768, 2.819, -8.978], [4.151, 4.439, -8.979], [1.66, 0.122, -8.979], [4.985, -0.0, -8.071], [2.492, 4.317, -8.071], [2.492, 1.439, -7.728], [4.985, 5.755, -7.728], [0.956, 4.329, -6.727], [0.779, 1.326, -6.728], [3.448, 0.013, -6.728], [3.252, 2.979, -6.728], [3.272, 5.642, -6.728], [0.761, 7.296, -6.729], [0.001, 2.878, -5.891], [2.494, 7.195, -5.891], [4.985, 0.0, -5.308], [2.492, 4.317, -5.307], [1.732, 8.5, -4.47], [4.234, 1.566, -4.469], [1.512, 2.884, -4.47], [4.224, 4.184, -4.47], [1.742, 5.883, -4.47], [4.005, 7.201, -4.47], [2.492, 1.439, -3.657], [0.0, 5.755, -3.657], [0.0, 2.878, -3.064], [2.492, 7.194, -3.064], [0.757, 4.445, -2.24], [3.249, 2.75, -2.24], [0.979, 1.439, -2.24], [3.249, 0.128, -2.24], [0.757, 7.066, -2.24], [3.471, 5.755, -2.24], [2.492, 4.316, -1.417], [0.0, 0.0, -1.417], [2.492, 1.439, -0.823], [0.0, 5.755, -0.823], [4.228, 1.311, 0.0], [1.736, 3.006, 0.0], [4.005, 4.316, 0.0], [1.736, 5.627, 0.0], [4.228, 7.322, 0.0], [1.513, 8.633, 0.0], [0.0, 2.878, 0.823], [2.492, 7.194, 0.823], [2.492, 4.316, 1.417], [4.984, 8.633, 1.417], [3.249, 5.884, 2.24], [0.757, 4.188, 2.24], [3.471, 2.878, 2.24], [0.757, 1.567, 2.24], [3.249, 8.505, 2.24], [0.979, 7.194, 2.24], [0.0, 5.755, 3.064], [2.492, 1.439, 3.064], [0.0, 2.878, 3.657], [2.492, 7.194, 3.657], [1.742, 2.752, 4.469], [4.223, 4.45, 4.47], [1.512, 5.749, 4.469], [4.234, 7.068, 4.47], [1.732, 0.133, 4.47], [4.004, 1.432, 4.469], [2.492, 4.317, 5.307], [4.985, 8.633, 5.306], [-0.0, 5.756, 5.892], [2.491, 1.44, 5.891], [3.25, 5.657, 6.727], [0.758, 1.339, 6.727], [0.78, 7.31, 6.726], [3.272, 2.993, 6.726], [0.955, 4.305, 6.729], [3.447, 8.621, 6.726], [2.492, 7.196, 7.728], [4.985, 2.879, 7.728], [2.492, 4.318, 8.07], [4.983, 0.002, 8.07], [1.768, 5.818, 8.976], [4.26, 1.502, 8.977], [1.657, 8.514, 8.977], [4.151, 4.197, 8.977], [1.558, 2.943, 8.983], [4.05, 7.259, 8.983], [2.492, 1.44, 9.346], [4.985, 5.756, 9.346], [0.082, 2.741, 11.831], [2.574, 7.057, 11.831], [2.574, 4.178, 11.876], [0.082, 8.494, 11.876], [2.573, 1.304, 11.916], [0.08, 5.621, 11.916], [1.753, 5.617, 14.354], [4.245, 1.3, 14.354], [1.751, 8.487, 14.354], [4.243, 4.17, 14.354], [1.745, 2.739, 14.358], [4.237, 7.056, 14.358], [0.924, 4.174, 16.808], [3.416, 2.732, 16.807], [0.924, 7.049, 16.807], [3.418, 5.611, 16.807], [0.926, 1.295, 16.807], [3.416, 8.49, 16.808], [0.099, 5.609, 19.265], [2.589, 4.172, 19.263], [0.097, 8.488, 19.263], [2.589, 7.047, 19.264], [0.097, 2.731, 19.264], [2.591, 1.293, 19.265]]}, "structure_relaxed_in_r2scan": {"lattice_angstrom": [[4.984, 0.0, 0.0], [0.0, 8.633, 0.0], [1.589, 2.781, 35.901]], "species": ["Au", "Au", "Au", "Au", "Au", "Au", "Au", "Au", "Au", "Au", "Au", "Au", "Ga", "Ga", "O", "O", "O", "O", "O", "O", "Ga", "Ga", "Ga", "Ga", "O", "O", "O", "O", "O", "O", "Ga", "Ga", "Ga", "Ga", "O", "O", "O", "O", "O", "O", "Ga", "Ga", "Ga", "Ga", "O", "O", "O", "O", "O", "O", "Ga", "Ga", "Ga", "Ga", "O", "O", "O", "O", "O", "O", "Ga", "Ga", "Ga", "Ga", "O", "O", "O", "O", "O", "O", "Ga", "Ga", "Ga", "Ga", "O", "O", "O", "O", "O", "O", "Ga", "Ga", "Ga", "Ga", "O", "O", "O", "O", "O", "O", "Ga", "Ga", "Ga", "Ga", "O", "O", "O", "O", "O", "O", "Ga", "Ga", "Au", "Au", "Au", "Au", "Au", "Au", "Au", "Au", "Au", "Au", "Au", "Au", "Au", "Au", "Au", "Au", "Au", "Au", "Au", "Au", "Au", "Au", "Au", "Au"], "cartesian_positions_angstrom": [[1.723, 5.691, -14.306], [4.215, 1.374, -14.306], [4.235, 7.134, -14.301], [1.743, 2.817, -14.301], [1.73, -0.042, -14.305], [4.223, 4.275, -14.305], [2.521, 7.141, -11.925], [0.029, 2.824, -11.925], [2.523, 4.264, -11.85], [0.031, -0.052, -11.85], [0.03, 5.7, -11.787], [2.523, 1.384, -11.787], [2.49, 7.193, -9.344], [4.982, 2.876, -9.344], [4.254, 7.136, -8.968], [1.556, 5.695, -8.97], [4.048, 1.378, -8.97], [1.762, 2.82, -8.969], [4.15, 4.434, -8.974], [1.657, 0.117, -8.973], [4.982, 0.0, -8.061], [2.49, 4.316, -8.061], [2.49, 1.438, -7.721], [4.982, 5.755, -7.721], [0.953, 4.33, -6.727], [0.779, 1.325, -6.727], [3.444, 0.013, -6.726], [3.248, 2.978, -6.727], [3.271, 5.641, -6.727], [0.756, 7.295, -6.727], [-0.002, 2.878, -5.89], [2.491, 7.194, -5.89], [4.984, -0.0, -5.302], [2.491, 4.316, -5.302], [1.73, 8.502, -4.475], [4.233, 1.564, -4.474], [1.512, 2.882, -4.476], [4.222, 4.185, -4.474], [1.741, 5.881, -4.474], [4.004, 7.199, -4.475], [2.492, 1.439, -3.657], [0.0, 5.755, -3.657], [0.0, 2.878, -3.064], [2.492, 7.194, -3.064], [0.757, 4.445, -2.24], [3.249, 2.75, -2.24], [0.979, 1.439, -2.24], [3.249, 0.128, -2.24], [0.757, 7.066, -2.24], [3.471, 5.755, -2.24], [2.492, 4.316, -1.417], [0.0, 0.0, -1.417], [2.492, 1.439, -0.823], [0.0, 5.755, -0.823], [4.228, 1.311, 0.0], [1.736, 3.006, 0.0], [4.005, 4.316, 0.0], [1.736, 5.627, 0.0], [4.228, 7.322, 0.0], [1.513, 8.633, 0.0], [0.0, 2.878, 0.823], [2.492, 7.194, 0.823], [2.492, 4.316, 1.417], [4.984, 8.633, 1.417], [3.249, 5.884, 2.24], [0.757, 4.188, 2.24], [3.471, 2.878, 2.24], [0.757, 1.567, 2.24], [3.249, 8.505, 2.24], [0.979, 7.194, 2.24], [0.0, 5.755, 3.064], [2.492, 1.439, 3.064], [0.0, 2.878, 3.657], [2.492, 7.194, 3.657], [1.74, 2.752, 4.476], [4.223, 4.448, 4.476], [1.512, 5.75, 4.476], [4.233, 7.069, 4.475], [1.73, 0.131, 4.476], [4.005, 1.434, 4.476], [2.492, 4.317, 5.304], [4.984, 8.634, 5.305], [-0.001, 5.755, 5.892], [2.491, 1.438, 5.892], [3.248, 5.656, 6.729], [0.756, 1.34, 6.729], [0.778, 7.308, 6.73], [3.27, 2.991, 6.73], [0.953, 4.303, 6.73], [3.446, 8.62, 6.732], [2.49, 7.194, 7.725], [4.982, 2.878, 7.725], [2.49, 4.316, 8.064], [4.982, -0.0, 8.065], [1.764, 5.814, 8.973], [4.256, 1.498, 8.973], [1.658, 8.517, 8.972], [4.15, 4.2, 8.972], [1.56, 2.937, 8.979], [4.052, 7.254, 8.979], [2.492, 1.437, 9.348], [4.984, 5.754, 9.348], [0.099, 2.757, 11.809], [2.591, 7.074, 11.809], [2.592, 4.186, 11.868], [0.1, 8.503, 11.868], [2.585, 1.318, 11.935], [0.093, 5.634, 11.935], [1.769, 5.623, 14.319], [4.261, 1.307, 14.319], [1.76, 8.485, 14.327], [4.252, 4.168, 14.327], [1.751, 2.751, 14.332], [4.243, 7.068, 14.332], [0.947, 4.181, 16.745], [3.438, 2.728, 16.744], [0.946, 7.045, 16.744], [3.449, 5.612, 16.748], [0.957, 1.296, 16.748], [3.439, 8.497, 16.745], [0.087, 5.603, 19.183], [2.564, 4.167, 19.162], [0.072, 8.484, 19.162], [2.565, 7.036, 19.164], [0.073, 2.72, 19.164], [2.58, 1.286, 19.183]]}}], "run_times": ["structure search with the learned potential PET-MAD (126 atoms): 783 s on 16 vCPUs (AMD EPYC).", "r²SCAN relaxation in our DFT code (126 atoms): 219 s on 16 vCPUs (AMD EPYC).", "r²SCAN single point in our DFT code (126 atoms): 448 s on 16 vCPUs (AMD EPYC)."]}